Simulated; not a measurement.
{"series": "A metal's adatom takes a ligand from the terrace and desorbs (the metal and its face: W on W(110); the atoms of that element that it already has: 0; its other ligands, which are O atoms: 0; the atoms of that element on the cell's terrace: 1)", "what_changes": "the element that it takes", "about": "These values are gathered from the members' own records, and the series may have further members that aren't given here. A pair of members is compared in the methods that have both. The methods disagree on it if two put it in opposite orders, each by more than any stated margin, and it's otherwise too close to tell if one is within that margin. Signs are counted likewise. A percentage is null where the mean size is within the margin. Agreement between methods doesn't show that they're right.", "quantities": [{"quantity": "the barrier to the ligand's uptake, from the lowest earlier minimum, in eV", "methods_and_checks": ["Plane-wave PAW DFT on slabs in the DFT code, with no zero-point terms. A learned potential proposed the structures, r²SCAN+rVV10 converged them, and any other method is a single point on those. This sort of step hasn't been checked against measurements. In a related check of 14 measured bonds of H, O, Cl and I atoms to metals, r²SCAN+rVV10 overbound by a mean 12% (28% in the four with a halogen), where RPBE erred by 5%. RPBE has no dispersion term, so can put a state that dispersion binds, as it does a large adsorbed molecule, far too high. The methods' agreement is therefore also counted without it. Each member's path starts from just one arrangement. So a difference of several tenths of an eV, or as much as a barrier itself, may only reflect the side from which the ligand comes, or a missed path."], "members": [{"member": "O", "note": "Its own record lists a doubt. The barrier's saddle is that of the approach across the terrace, with the new bond's atoms still 3.2 Å apart. Its path ends 0.18 eV above the lowest adsorbed product found.", "r²SCAN+rVV10": 0.95, "rev-vdW-DF2": 0.91, "RPBE": 0.91}, {"member": "F", "note": "Its own record lists a doubt. The barrier's saddle is that of the approach across the terrace, with the new bond's atoms still 3.2 Å apart. The barrier counts from before a move of 2.4 Å to the path's start, whose own saddle wasn't located. Its path ends 0.76 eV above the lowest adsorbed product found. ", "r²SCAN+rVV10": 0.4, "rev-vdW-DF2": 0.33, "RPBE": 0.24}, {"member": "Cl", "note": "Its own record lists a doubt. The barrier counts from before a move of 1.3 Å to the path's start, whose own saddle wasn't located. Its path ends 0.31 eV above the lowest adsorbed product found. ", "r²SCAN+rVV10": 0.61, "rev-vdW-DF2": 0.55, "RPBE": 0.48}, {"member": "Br", "note": "Its own record lists a doubt. The barrier counts from before a move of 3.4 Å to the path's start, whose own saddle wasn't located. Its path ends 0.17 eV above the lowest adsorbed product found. ", "r²SCAN+rVV10": 0.48, "rev-vdW-DF2": 0.44, "RPBE": 0.39}, {"member": "I", "note": "Its own record lists a doubt. The barrier counts from before a move of 1.1 Å to the path's start, whose own saddle wasn't located. The record shows the path only as far as its first product. ", "r²SCAN+rVV10": 0.44, "rev-vdW-DF2": 0.4, "RPBE": 0.33}], "agreement": {"margin": 0.03, "all methods but RPBE": {"on_each_member's_sign": {"agree": 5, "disagree": 0}, "on_each_pair's_order": {"agree": 10, "disagree": 0}}, "all methods": {"on_each_member's_sign": {"agree": 5, "disagree": 0}, "on_each_pair's_order": {"agree": 10, "disagree": 0}}, "rev-vdW-DF2 against r²SCAN+rVV10": {"on_each_member's_sign": {"agree": 5, "disagree": 0}, "on_each_pair's_order": {"agree": 10, "disagree": 0}, "mean_difference": -0.05, "mean_absolute_difference_as_percent_of_the_mean_size": 8.7, "mean_absolute_difference_in_changes_between_members_as_percent_of_their_mean_size": 6.3}, "RPBE against r²SCAN+rVV10": {"on_each_member's_sign": {"agree": 5, "disagree": 0}, "on_each_pair's_order": {"agree": 10, "disagree": 0}, "mean_difference": -0.106, "mean_absolute_difference_as_percent_of_the_mean_size": 18.4, "mean_absolute_difference_in_changes_between_members_as_percent_of_their_mean_size": 22.0}}}, {"quantity": "the reaction energy of the ligand's uptake, to the lowest adsorbed product found, in eV", "methods_and_checks": ["Plane-wave PAW DFT on slabs in the DFT code, with no zero-point terms. A learned potential proposed the structures, r²SCAN+rVV10 converged them, and any other method is a single point on those. This sort of step hasn't been checked against measurements. In a related check of 14 measured bonds of H, O, Cl and I atoms to metals, r²SCAN+rVV10 overbound by a mean 12% (28% in the four with a halogen), where RPBE erred by 5%. RPBE has no dispersion term, so can put a state that dispersion binds, as it does a large adsorbed molecule, far too high. The methods' agreement is therefore also counted without it."], "members": [{"member": "O", "note": "Its own record lists a doubt.", "r²SCAN+rVV10": 0.63, "rev-vdW-DF2": 0.5, "RPBE": 0.36}, {"member": "F", "note": "Its own record lists a doubt.", "r²SCAN+rVV10": -0.67, "rev-vdW-DF2": -0.63, "RPBE": -0.89}, {"member": "Cl", "note": "Its own record lists a doubt.", "r²SCAN+rVV10": 0.05, "rev-vdW-DF2": 0.08, "RPBE": -0.3}, {"member": "Br", "note": "Its own record lists a doubt.", "r²SCAN+rVV10": 0.19, "rev-vdW-DF2": 0.2, "RPBE": -0.16}, {"member": "I", "note": "Its own record lists a doubt.", "r²SCAN+rVV10": 0.44, "rev-vdW-DF2": 0.4}]}, {"quantity": "the desorption energy of the lowest adsorbed product found, in eV", "methods_and_checks": ["Plane-wave PAW DFT on slabs in the DFT code, with no zero-point terms. A learned potential proposed the structures, r²SCAN+rVV10 converged them, and any other method is a single point on those. This sort of step hasn't been checked against measurements. In a related check of 14 measured bonds of H, O, Cl and I atoms to metals, r²SCAN+rVV10 overbound by a mean 12% (28% in the four with a halogen), where RPBE erred by 5%. RPBE has no dispersion term, so can put a state that dispersion binds, as it does a large adsorbed molecule, far too high. The methods' agreement is therefore also counted without it."], "members": [{"member": "O", "note": "Its own record lists a doubt.", "r²SCAN+rVV10": 6.71, "rev-vdW-DF2": 6.39, "RPBE": 5.49}, {"member": "F", "note": "Its own record lists a doubt.", "r²SCAN+rVV10": 7.23, "rev-vdW-DF2": 7.46, "RPBE": 6.53}, {"member": "Cl", "note": "Its own record lists a doubt.", "r²SCAN+rVV10": 7.13, "rev-vdW-DF2": 7.35, "RPBE": 6.35}, {"member": "Br", "note": "Its own record lists a doubt.", "r²SCAN+rVV10": 7.14, "rev-vdW-DF2": 7.36, "RPBE": 6.33}, {"member": "I", "note": "Its own record lists a doubt.", "r²SCAN+rVV10": 7.21, "rev-vdW-DF2": 7.45, "RPBE": 6.11}], "agreement": {"margin": 0.03, "all methods but RPBE": {"on_each_member's_sign": {"agree": 5, "disagree": 0}, "on_each_pair's_order": {"agree": 8, "disagree": 0, "too_close_to_tell": 2}}, "all methods": {"on_each_member's_sign": {"agree": 5, "disagree": 0}, "on_each_pair's_order": {"agree": 6, "disagree": 2, "too_close_to_tell": 2}}, "rev-vdW-DF2 against r²SCAN+rVV10": {"on_each_member's_sign": {"agree": 5, "disagree": 0}, "on_each_pair's_order": {"agree": 8, "disagree": 0, "too_close_to_tell": 2}, "mean_difference": 0.118, "mean_absolute_difference_as_percent_of_the_mean_size": 3.5, "mean_absolute_difference_in_changes_between_members_as_percent_of_their_mean_size": 100.9}, "RPBE against r²SCAN+rVV10": {"on_each_member's_sign": {"agree": 5, "disagree": 0}, "on_each_pair's_order": {"agree": 6, "disagree": 2, "too_close_to_tell": 2}, "mean_difference": -0.922, "mean_absolute_difference_as_percent_of_the_mean_size": 13.0, "mean_absolute_difference_in_changes_between_members_as_percent_of_their_mean_size": 121.4}}}, {"quantity": "the reaction energy, to the product in the gas, in eV", "methods_and_checks": ["Plane-wave PAW DFT on slabs in the DFT code, with no zero-point terms. A learned potential proposed the structures, r²SCAN+rVV10 converged them, and any other method is a single point on those. This sort of step hasn't been checked against measurements. In a related check of 14 measured bonds of H, O, Cl and I atoms to metals, r²SCAN+rVV10 overbound by a mean 12% (28% in the four with a halogen), where RPBE erred by 5%. RPBE has no dispersion term, so can put a state that dispersion binds, as it does a large adsorbed molecule, far too high. The methods' agreement is therefore also counted without it."], "members": [{"member": "O", "note": "Its own record lists a doubt.", "r²SCAN+rVV10": 7.34, "rev-vdW-DF2": 6.89, "RPBE": 5.85}, {"member": "F", "note": "Its own record lists a doubt.", "r²SCAN+rVV10": 6.56, "rev-vdW-DF2": 6.83, "RPBE": 5.63}, {"member": "Cl", "note": "Its own record lists a doubt.", "r²SCAN+rVV10": 7.18, "rev-vdW-DF2": 7.43, "RPBE": 6.06}, {"member": "Br", "note": "Its own record lists a doubt.", "r²SCAN+rVV10": 7.32, "rev-vdW-DF2": 7.56, "RPBE": 6.17}, {"member": "I", "note": "Its own record lists a doubt.", "r²SCAN+rVV10": 7.65, "rev-vdW-DF2": 7.84, "RPBE": 6.42}], "agreement": {"margin": 0.03, "all methods but RPBE": {"on_each_member's_sign": {"agree": 5, "disagree": 0}, "on_each_pair's_order": {"agree": 8, "disagree": 1, "too_close_to_tell": 1}}, "all methods": {"on_each_member's_sign": {"agree": 5, "disagree": 0}, "on_each_pair's_order": {"agree": 8, "disagree": 1, "too_close_to_tell": 1}}, "rev-vdW-DF2 against r²SCAN+rVV10": {"on_each_member's_sign": {"agree": 5, "disagree": 0}, "on_each_pair's_order": {"agree": 8, "disagree": 1, "too_close_to_tell": 1}, "mean_difference": 0.1, "mean_absolute_difference_as_percent_of_the_mean_size": 3.9, "mean_absolute_difference_in_changes_between_members_as_percent_of_their_mean_size": 64.1}, "RPBE against r²SCAN+rVV10": {"on_each_member's_sign": {"agree": 5, "disagree": 0}, "on_each_pair's_order": {"agree": 8, "disagree": 1, "too_close_to_tell": 1}, "mean_difference": -1.18, "mean_absolute_difference_as_percent_of_the_mean_size": 16.4, "mean_absolute_difference_in_changes_between_members_as_percent_of_their_mean_size": 52.6}}}]}